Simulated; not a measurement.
{"formula": "CaAu2Sn", "space_group": "Fm-3m", "property": "Mössbauer parameters", "of": {"nucleus": "197Au"}, "method": {"name": "r²SCAN", "program": "dft", "known_error": "In our tests on ten salts, and no alloy, its splittings missed the measured ones by 0.4 mm/s on average, and by as much where they were small."}, "notes": ["The parameters are for atoms at rest. They are calculated with harder PAW data than usual. Velocities are for the γ ray of 77.3 keV.", "The line was fitted to shifts from −1.47 to +2.45 mm/s, so one outside that range may be further off.", "The values leave out spin–orbit coupling."], "structure": {"cell": {"a": 7.016}, "sites": [["Ca", "4a", 0, 0, 0], ["Au", "8c", 0.25, 0.25, 0.25], ["Sn", "4b", 0.5, 0.5, 0.5]], "relaxed_in": "r²SCAN", "starting_structure": "a calculated one from the Open Quantum Materials Database"}, "values": {"sites": {"Au": {"isomer_shift_mm_per_s": null, "quadrupole_splitting_mm_per_s": 0}}}, "ground_state": {"method": "r²SCAN", "program": "dft", "energy_above_hull_meV_per_atom": 52, "magnetic_order": "none"}, "notes_on_the_results": {"notes": ["At Au the isomer shift comes out as +4.46 mm/s.", "By Löwdin's projections, Au's d orbitals hold 9.70 electrons. These counts move charge from anions to cations, so they compare only between sites with like neighbours, and to about 0.03 electron.", "The isomer shift is against a source in Pt, from the density at the nucleus by a straight line that is fitted to the measured shifts of 12 sites. It misses those by nearly a fifth of their range, so the shift isn't given as a value.", "The remaining notes are on the crystal's structure and ground state.", "Another structure of this formula, one from Alexandria in space group P6_3/mmc, lies 32 meV per atom below the crystal."]}, "run_times": {"this_property": ["r²SCAN single point with electric field gradients, 2 runs (4 atoms, 800 eV cutoff): 28 s (17×17×17 k-mesh) and 49 s (23×23×23 k-mesh) on 4 vCPUs (AMD EPYC).", "r²SCAN single point (4 atoms, 14×14×14 k-mesh): 11 s on 4 vCPUs (AMD EPYC).", "Together these used 5.9 vCPU-minutes."]}}